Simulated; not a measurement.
{"formula": "GdCu2O4", "space_group": "C2/c", "property": "magnetic ground state among collinear orders", "method": {"name": "r²SCAN", "program": "dft", "known_error": "On compounds whose moments are Gd's in our tests, it told rightly whether a magnet has a net moment or is an antiferromagnet in 74 of 88, and gave a net moment to 14 of the 68 antiferromagnets."}, "notes": ["The moments are spins alone, and a site's is that within a sphere whose radius is about 0.4 of its atom's shortest bond.", "A label such as Cu1 counts that element's sites, in the structure's order."], "caution": "Some of these results are doubtful; see the notes after them.", "values": {"magnetic_order": "antiferromagnetic", "kind_of_order_is_decided_in_this_method": true, "net_moment_μB_per_formula_unit": 0.0, "site_moments_μB": {"Gd": [6.89, -6.89], "Cu1": [0.57, -0.57], "O1": [0.07, -0.07], "O2": [0.07, -0.07]}, "list_of_orders": [{"order": "the ground state's order (spins opposed in all of the Cu1–Cu1 pairs at 2.83 Å, all at 5.59 Å, all of the Gd–Gd pairs at 3.71 Å, all at 3.74 Å and half of the Cu1–Gd pairs at 3.38 Å)", "energy_meV_per_magnetic_atom": -1.9}, {"order": "spins opposed in all of the Cu1–Cu1 pairs at 2.83 Å, all at 5.59 Å, none of the Gd–Gd pairs at 3.71 Å, none at 3.74 Å and half of the Cu1–Gd pairs at 3.38 Å", "energy_meV_per_magnetic_atom": -0.8}, {"order": "spins opposed in all of the Cu1–Cu1 pairs at 2.83 Å, none at 5.59 Å, all of the Gd–Gd pairs at 3.71 Å, none at 3.74 Å and half of the Cu1–Gd pairs at 3.38 Å", "energy_meV_per_magnetic_atom": -0.1}, {"order": "parallel spins", "energy_meV_per_magnetic_atom": 0}]}, "structure": {"cell": {"a": 7.931, "b": 9.605, "c": 5.661, "beta": 133.77}, "sites": [["Gd", "4e", 0, 0.3754, 0.25], ["Cu", "4a", 0, 0, 0], ["Cu", "4c", 0.25, 0.25, 0], ["O", "8f", 0.1521, 0.1779, 0.1896], ["O", "8f", 0.2145, 0.4245, 0.102]], "relaxed_in": "r²SCAN", "starting_structure": "a calculated one from the Materials Project"}, "ground_state": {"method": "r²SCAN", "program": "dft", "energy_above_hull_meV_per_atom": 0}, "notes_on_the_results": {"notes": ["By their coarse meshes of k-points, the list's energies can be several meV off.", "Cu spins are opposed in all of the Cu1–Cu1 pairs at 2.83 Å. Gd spins are opposed in all of the Gd–Gd pairs at 3.71 Å and in all at 3.74 Å. The spins form (001) layers 1.0 Å apart, two up and two down.", "This is the lowest state found from 12 collinear starts. The list's distances and energies, per magnetic atom, are from rougher runs with fewer k-points, on the structure relaxed from parallel spins. With the full k-points, and relaxed only where that promised a gain, this state lies 1.9 meV per magnetic atom below parallel spins. The list leaves out further states, from 0.0 up. In the list, the state at 0 is a metal. The atoms that count as magnetic here are all of the Gd and half of the Cu.", "Without a U, the gap in r²SCAN of a compound with moments on an open d shell can be several times too narrow."]}}